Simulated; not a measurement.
{"subject": "Segregation of Zn to the coincidence interface of Cu(111) with Al-terminated wurtzite AlN(0001)", "series": ["Guests at the coincidence interface of Cu(111) with Al-terminated wurtzite AlN(0001), in which the guest changes", "Zn at the interfaces of Cu (fcc), in which the other material or the faces that meet changes"], "method": "Plane-wave PAW r²SCAN, at a cutoff of 510 eV, with no spin–orbit coupling, zero-point energy or entropy. The periodic cell has 163 sites and one guest for every 0.72 nm² of the interface, 9.1 Å from its images. Its size is fixed, and its second interface, whose atoms are held, is 14.5 Å away across the Cu. The learned potential PET-MAD proposed forms at the interface from 25 starts. r²SCAN relaxed 10 of those forms, mostly the likeliest to be lowest. The perfect crystal, in a cell of 108 sites, was searched likewise. The starts had the guest both on sites and in holes, and an atom that it replaces goes to the perfect crystal. A guest beside a vacancy wasn't tried, and a large one may lie lower there. Nor was it tried on the sites of the AlN or inside that, where it may lie lower. Relaxations ran to 0.015 eV/Å, looser than the program's default, on 6 k-points with a Gaussian smearing of 0.25 eV. Each energy is a single point on 34 k-points, at a smearing of 0.15 eV, with a search for lower electronic states, extrapolated to no smearing. In those the program solves a few k-points and interpolates to the rest, which isn't its default, and the search's trials take a coarser mesh. The other cells' meshes are about as dense. The other methods are such single points on r²SCAN's lowest structures, scaled to their own volume of Cu: PBEsol (480 eV, lengths × 0.9964) and RPBE (480 eV, lengths × 1.0269). Neighbours are an element's atoms up to 1.25 times as far as its nearest. A Bader charge is left out where the program warned that the basins are ill-defined. A segregation energy is a form's energy less that of the guest's lowest form in the perfect crystal, so a negative one means that the interface binds it. Whether the guest would dissolve or precipitate isn't tested.", "known_errors": "In our tests on 6 cases at interfaces, twice the area moved the lowest segregation energy by 0.04 eV on average (8% of the mean size, and at most 0.11 eV), and the change in the work of separation by 0.07 eV on average (8% of the mean size, and at most 0.18 eV). Harder searches on other potentials found a form over 0.05 eV lower, in the bulk or at the interface, in none of 20 random cases, and on the faces in 4 of 20. None of those tests had a compound wire or SiO2. ", "lab_check": "Too few measurements could be compared to pass or fail our segregation energies at interfaces. Against the only one, a loosely measured enthalpy at Al's interface with Al₂O₃, r²SCAN bound the guest too weakly, by 57% of the measured size.", "clean_interface": {"method": "r²SCAN", "surface_cells_of_wire_and_partner": [13, 9], "angle_between_their_shortest_lattice_vectors_deg": 13.9, "wire_strain_percent": 0, "partner_principal_strains_percent": [-2.2, -2.2], "wire_thickness_A": 14.5, "partner_thickness_A": 10.4, "wire_atoms_in_a_full_layer": 13, "wire_atoms_added_at_the_interface": 0, "wires_outer_layers": [{"atoms": 13, "spacing_from_the_partners_first_layer_A": 2.35}], "pairs_across_the_interface": {"Cu-Al": {"shortest_A": 2.49, "within_3.04_A": {"pairs_per_nm2": 26.4, "mean_A": 2.69}}, "Cu-N": {"shortest_A": 2.97}}, "work_of_separation_J_m2": 3.15, "work_of_parting_one_layer_within_the_wire_J_m2": 2.78, "found_by": "learned potentials' searches over translations and the number of the wire's atoms, with the lowest forms relaxed in r²SCAN. The orientation and termination were chosen, and the interface was kept sharp."}, "in_the_perfect_crystal": [{"form": "in place of Cu", "r²SCAN": {"site_without_the_guest": {"neighbours": "12 Cu at a mean 2.53 Å", "Voronoi_volume_A3": 11.4}, "guest_to_neighbours_A": {"Cu": [2.54, 2.54, 2.54, 2.54, 2.54, 2.54, 2.54, 2.54, 2.54, 2.54, 2.54, 2.54]}, "guest_Voronoi_volume_A3": 11.6, "largest_move_of_the_host_A": 0.02, "guest_Bader_charge_e": 0.24}}], "at_the_interface": [{"form": "in place of Cu, 3.2 Å from the plane", "such_places_per_nm2": 1.39, "r²SCAN": {"site_without_the_guest": {"neighbours": "12 Cu at a mean 2.55 Å", "Voronoi_volume_A3": 11.7}, "guest_to_neighbours_A": {"Cu": [2.54, 2.54, 2.54, 2.54, 2.54, 2.54, 2.58, 2.58, 2.58, 2.58, 2.58, 2.59]}, "guest_Voronoi_volume_A3": 11.9, "largest_move_of_the_host_A": 0.04, "guest_Bader_charge_e": 0.25, "segregation_energy_eV": -0.01}}, {"form": "in place of Cu, 1.1 Å from the plane", "such_places_per_nm2": 4.17, "r²SCAN": {"site_without_the_guest": {"neighbours": "9 Cu at a mean 2.55 Å, 3 Al at a mean 2.90 Å and 1 N at a mean 2.97 Å", "Voronoi_volume_A3": 12.8}, "guest_to_neighbours_A": {"Cu": [2.52, 2.54, 2.55, 2.55, 2.55, 2.55, 2.56, 2.58, 2.58], "Al": [2.8, 2.88, 3.24], "N": [3.02]}, "guest_Voronoi_volume_A3": 13.0, "largest_move_of_the_host_A": 0.05, "segregation_energy_eV": 0.01}}, {"form": "in place of Cu, 3.2 Å from the plane", "such_places_per_nm2": 4.17, "r²SCAN": {"site_without_the_guest": {"neighbours": "12 Cu at a mean 2.53 Å", "Voronoi_volume_A3": 11.5}, "guest_to_neighbours_A": {"Cu": [2.53, 2.53, 2.54, 2.54, 2.54, 2.55, 2.55, 2.55, 2.57, 2.57, 2.57, 2.6]}, "guest_Voronoi_volume_A3": 11.8, "largest_move_of_the_host_A": 0.08, "guest_Bader_charge_e": 0.24, "segregation_energy_eV": 0.01}}, {"form": "in place of Cu, 1.1 Å from the plane (the roomiest site)", "such_places_per_nm2": 4.17, "r²SCAN": {"site_without_the_guest": {"neighbours": "9 Cu at a mean 2.55 Å, 3 Al at a mean 2.93 Å and 3 N at a mean 3.48 Å", "Voronoi_volume_A3": 12.8}, "guest_to_neighbours_A": {"Cu": [2.53, 2.54, 2.54, 2.55, 2.55, 2.55, 2.55, 2.57, 2.57], "Al": [2.82, 2.91, 3.27], "N": [3.27, 3.6, 3.69]}, "guest_Voronoi_volume_A3": 13.1, "largest_move_of_the_host_A": 0.06, "segregation_energy_eV": 0.02}}, {"form": "in place of Cu, 3.3 Å from the plane", "such_places_per_nm2": 4.17, "r²SCAN": {"site_without_the_guest": {"neighbours": "12 Cu at a mean 2.53 Å", "Voronoi_volume_A3": 11.5}, "guest_to_neighbours_A": {"Cu": [2.52, 2.54, 2.54, 2.54, 2.54, 2.54, 2.54, 2.55, 2.55, 2.55, 2.57, 2.61]}, "guest_Voronoi_volume_A3": 11.7, "largest_move_of_the_host_A": 0.06, "guest_Bader_charge_e": 0.24, "segregation_energy_eV": 0.02}}, {"form": "in place of Cu, 3.3 Å from the plane", "such_places_per_nm2": 4.17, "r²SCAN": {"site_without_the_guest": {"neighbours": "12 Cu at a mean 2.53 Å", "Voronoi_volume_A3": 11.5}, "guest_to_neighbours_A": {"Cu": [2.52, 2.52, 2.54, 2.54, 2.54, 2.54, 2.54, 2.54, 2.55, 2.55, 2.59, 2.6]}, "guest_Voronoi_volume_A3": 11.7, "largest_move_of_the_host_A": 0.05, "guest_Bader_charge_e": 0.23, "segregation_energy_eV": 0.03}}, {"form": "in place of Cu, 3.3 Å from the plane (the tightest site)", "such_places_per_nm2": 4.17, "r²SCAN": {"site_without_the_guest": {"neighbours": "12 Cu at a mean 2.52 Å", "Voronoi_volume_A3": 11.4}, "guest_to_neighbours_A": {"Cu": [2.51, 2.51, 2.52, 2.53, 2.53, 2.54, 2.55, 2.55, 2.55, 2.56, 2.56, 2.58]}, "guest_Voronoi_volume_A3": 11.6, "largest_move_of_the_host_A": 0.05, "guest_Bader_charge_e": 0.22, "segregation_energy_eV": 0.05}}], "lowest_form": {"segregation_energy_eV": {"r²SCAN": -0.01, "PBEsol": -0.01, "RPBE": -0.03}, "agreement": "In r²SCAN, PBEsol and RPBE the value is within 0.05 eV of zero."}, "cohesion": {"method": "The cell is parted between its two materials by 13 Å of vacuum, with a dipole correction, and relaxed. The change in the work of separation is the guest's energy on the faces less that in its lowest form at the interface (Rice and Wang's measure), so a positive one strengthens it and a negative one embrittles it. This is ideal brittle parting, with no plasticity, and it matters only as far as the guest gathers there. r²SCAN relaxed 4 of the potential's forms on the faces. The two materials stay joined at the cell's second interface.", "lab_check": "This sort missed its lab check, of the sign of a guest's effect on adhesion. With the guest in the lowest form that counted on either face, r²SCAN (in some cases r²SCAN+rVV10) had the right sign in 12 of 13 cases where it lowers a measured adhesion, and in 6 of 11 where it raises one (3 of 11 before we found values on oxides' faces unsound, and stopped counting them). With the guest kept on the wire's face those were 9 of 13 and 9 of 11. Most of the measurements are loose, and a bare face can be far more reactive than a real one.", "doubts": ["Some of these results are doubtful; see the notes after them."], "with_the_guest_on_the_face_of_the_wire": {"form": "in place of Cu, in the outermost plane of the face of Cu", "r²SCAN": {"site_without_the_guest": {"neighbours": "9 Cu at a mean 2.52 Å"}, "guest_to_neighbours_A": {"Cu": [2.54, 2.54, 2.54, 2.54, 2.54, 2.54, 2.63, 2.63, 2.63]}, "largest_move_of_the_host_A": 0.03, "guest_Bader_charge_e": 0.19, "change_in_work_function_eV": 0.0, "segregation_energy_eV": -0.24}, "change_in_work_of_separation_eV_per_guest": {"r²SCAN": -0.23, "PBEsol": -0.24, "RPBE": -0.17}, "at_this_coverage": {"r²SCAN": {"J_m2": -0.05, "percent_of_the_clean_work": -1.6}}, "agreement": "The methods agree on the sign. In r²SCAN, PBEsol and RPBE it lowers the work of separation of the interface. They span 0.07 eV, or 29% of the largest."}, "with_the_guest_on_the_face_of_the_other_material": {"form": "added, 1.9 Å beyond the outermost plane of the face of AlN", "r²SCAN": {"guest_to_neighbours_A": {"Al": [2.51, 2.51, 2.52], "N": [2.72]}, "largest_move_of_the_host_A": 0.34, "guest_Bader_charge_e": -1.11, "change_in_work_function_eV": -0.88, "segregation_energy_eV": 0.35}, "change_in_work_of_separation_eV_per_guest": {"r²SCAN": 0.36, "PBEsol": 0.07, "RPBE": -0.02}, "at_this_coverage": {"r²SCAN": {"J_m2": 0.08, "percent_of_the_clean_work": 2.5}}, "agreement": "In r²SCAN and PBEsol it raises the work of this parting, which isn't the easiest. In RPBE the value is within 0.05 eV of zero. They span 0.38 eV, or 106% of the largest."}, "notes_on_the_results": {"doubts": ["In r²SCAN, PBEsol and RPBE, on the faces, the cell without the guest is magnetic, and the guest can change its moments.", "The clean Cu parts more easily within itself, so this isn't where the joint would break, and its own atoms may also gain by staying on the other face."]}}, "structure": {"about": "The lowest form at the interface, relaxed in r²SCAN, in Å, from the guest outwards. The interface is normal to z.", "cell": [[8.849, 2.19, 0.0], [-6.321, 6.569, 0.0], [0.0, 0.0, 24.834]], "atoms": "Zn 0.00 0.00 0.00; Cu 1.26 2.21 -0.08; Cu -2.54 -0.02 -0.07; Cu 1.28 -2.19 -0.07; Cu 2.54 0.00 -0.06; Cu -1.27 2.20 -0.06; Cu -1.27 -2.20 -0.06; Cu 1.28 -0.74 2.11; Cu -0.01 1.48 2.12; Cu -1.26 0.74 -2.13; Cu -1.28 -0.75 2.12; Cu 0.00 -1.46 -2.13; Cu 1.27 0.73 -2.13; Cu 2.51 1.48 1.98; Cu -2.54 1.43 1.99; Cu 0.02 -2.92 1.98; Cu -2.53 -1.46 -2.14; Cu 0.00 2.92 -2.14; Cu 2.53 -1.46 -2.14; Cu 1.27 3.67 1.97; Cu 2.54 -2.95 1.97; Cu -3.82 -0.74 1.97; Cu 3.78 -0.74 2.05; Cu -1.26 3.64 2.05; Al 0.01 0.02 4.37; Cu -3.78 2.19 -0.12; Cu -2.53 -2.91 2.05; Cu 3.80 -2.19 -0.08; Cu -2.52 2.92 -2.15; Cu -1.27 -3.65 -2.15; Cu -3.79 0.73 -2.16; Cu 1.27 -3.64 -2.16; Cu 3.80 0.72 -2.15; Cu 2.53 2.92 -2.16; Cu -1.26 -0.72 -4.19; Cu 0.01 1.46 -4.19; Cu 1.27 -0.73 -4.20; Cu 5.05 -0.01 -0.08; Cu -5.06 -0.01 -0.12; Cu 0.00 -2.91 -4.21; Cu -2.52 1.47 -4.21; Cu 2.53 1.46 -4.21; Al -2.93 -0.70 4.36; Al 2.11 -2.17 4.36; Al -0.86 -2.90 4.36; N -1.26 -1.20 5.02; N 1.69 -0.47 5.02; Al 0.85 2.92 4.36; Al -2.08 2.22 4.36; N -0.41 1.72 5.02; Al 2.97 0.73 4.36; Cu -5.06 1.45 1.89; Cu 5.06 -1.46 -2.14; Cu -2.53 -2.91 -4.20; Cu -3.79 -0.72 -4.21; Cu -1.26 3.66 -4.20; Cu 3.80 -0.73 -4.20; Cu 2.54 -2.92 -4.21; Cu 1.27 3.66 -4.21; N 0.84 -3.39 5.01; N -3.35 1.00 5.01; N 2.54 2.44 5.01; Cu 0.01 0.01 -6.25; Cu 6.31 -2.18 -0.08; Cu -6.32 2.20 -0.12; Cu -5.05 1.47 -4.22; Cu -1.26 -2.19 -6.26; Cu -1.26 2.21 -6.26; Cu -2.52 0.01 -6.27; Cu 1.28 -2.18 -6.26; Cu 2.54 0.01 -6.26; Cu 1.27 2.20 -6.26; N 3.80 -2.65 5.02; Al 5.07 -1.44 4.35; Al -5.05 1.48 4.38; N 4.65 0.26 5.02; Al -1.26 -1.20 6.92; Al 1.69 -0.47 6.92; Al -0.41 1.72 6.92; N 0.01 0.02 7.54; Cu 3.80 -2.18 -6.27; Cu -3.79 2.20 -6.28; Al 0.85 -3.39 6.92; Al -3.36 0.99 6.92; Al 2.54 2.45 6.92; Cu 5.07 0.01 -6.27; Cu -5.05 0.01 -6.29; N -0.84 -2.90 7.53; N -2.94 -0.71 7.53; N 2.12 -2.17 7.53; N -2.09 2.21 7.53; N 2.96 0.74 7.53; N 0.85 2.94 7.53; Al 3.80 -2.66 6.92; Al 4.65 0.26 6.92; Cu 0.00 -1.47 -8.30; Cu -1.27 0.77 -8.30; Cu 1.30 0.75 -8.30; N 6.75 -1.94 5.02; Cu -2.50 -1.46 -8.33; Cu 2.54 -1.43 -8.33; Cu -0.01 2.93 -8.33; Cu 6.33 -2.18 -6.27; Cu -6.31 2.20 -6.29; N -5.05 1.48 7.52; N 5.07 -1.44 7.53; Cu -1.27 -3.68 -8.35; Cu 1.25 -3.63 -8.38; Cu -3.77 0.76 -8.38; Cu -2.55 2.97 -8.35; Cu 3.85 0.75 -8.35; Cu 2.55 2.91 -8.38; Al 0.01 0.02 9.43; Cu 5.07 -1.45 -8.33; Al 6.75 -1.93 6.92; Al -0.84 -2.90 9.43; Al -2.94 -0.71 9.44; Al 2.12 -2.17 9.44; Al -2.09 2.21 9.43; Al 2.96 0.74 9.43; Al 0.85 2.94 9.44; N -1.25 -1.19 10.05; N 1.69 -0.47 10.05; N -0.41 1.72 10.05; Cu -1.24 -0.64 -10.32; Cu 1.20 -0.74 -10.32; Cu 0.07 1.43 -10.32; N 0.85 -3.39 10.03; N -3.36 0.99 10.03; N 2.53 2.45 10.03; Cu -0.15 -2.92 -10.39; Al -5.05 1.48 9.43; Cu -2.45 1.63 -10.39; Al 5.07 -1.44 9.43; Cu 2.64 1.35 -10.39; Cu -3.65 -0.65 -10.41; Cu 2.42 -2.82 -10.41; Cu 1.26 3.52 -10.41; N 3.81 -2.66 10.05; N 4.64 0.25 10.05; Cu -2.56 -2.91 -10.40; Cu 3.83 -0.74 -10.40; Cu -1.24 3.71 -10.40; Cu -5.05 1.48 -10.41; Al -1.25 -1.20 11.95; Al 1.69 -0.47 11.95; Al -0.41 1.72 11.95; N 0.01 0.02 -12.19; N 6.75 -1.93 10.05; Al 0.86 -3.39 11.93; Al -3.36 0.99 11.93; Al 2.54 2.45 11.93; N -0.83 -2.90 -12.29; N -2.10 2.20 -12.29; N -2.94 -0.71 -12.30; N 2.95 0.75 -12.29; N 2.12 -2.17 -12.30; N 0.85 2.94 -12.30; Al 3.80 -2.66 11.95; Al 4.64 0.26 11.95; N 5.07 -1.44 -12.21; N -5.05 1.48 -12.37; Al 6.75 -1.93 11.95"}, "run_times": ["relaxations with the learned potential PET-MAD, which propose the guest's sites, 3 runs (108 to 163 atoms): 128 to 358 s each on 16 vCPUs (AMD EPYC, Intel Xeon).", "r²SCAN relaxation, 16 runs (108 to 163 atoms): 95 to 806 s each on 8 vCPUs (AMD EPYC, AMD EPYC 9755, Intel Xeon).", "r²SCAN single point, with a search for lower electronic states, in the DFT code, 2 runs (108 atoms): 36 s each on one H200.", "PBEsol stresses of the perfect crystal, for its lattice, in the DFT code (1 atoms): 4 s on 16 vCPUs (AMD EPYC).", "PBEsol single point, with a search for lower electronic states, in the DFT code, 2 runs (108 atoms): 22 to 23 s each on one H200.", "RPBE stresses of the perfect crystal, for its lattice, in the DFT code (1 atoms): 5 s on 16 vCPUs (AMD EPYC).", "RPBE single point, with a search for lower electronic states, in the DFT code (108 atoms): 23 s on one H200.", "RPBE single point, with a search for lower electronic states, in the DFT code, 6 runs (108 to 164 atoms): 29 to 86 s each on one H100.", "r²SCAN single point, with a search for lower electronic states, in the DFT code, 8 runs (163 atoms): 760 to 2,601 s each on 16 vCPUs (AMD EPYC, Intel Xeon).", "PBEsol single point, with a search for lower electronic states, in the DFT code, 5 runs (163 to 164 atoms): 34 to 79 s each on one H100.", "PBEsol single point, with a search for lower electronic states, in the DFT code (163 atoms): 1,280 s on 16 vCPUs (AMD EPYC).", "RPBE single point, with a search for lower electronic states, in the DFT code (163 atoms): 854 s on 16 vCPUs (Intel Xeon).", "r²SCAN relaxation, 5 runs (163 to 164 atoms): 24 to 105 s each on one H100.", "r²SCAN relaxation (163 atoms): 1,260 s on 16 vCPUs (AMD EPYC 9755).", "r²SCAN single point, with a search for lower electronic states, in the DFT code, 4 runs (163 to 164 atoms): 96 to 135 s each on one H100."]}